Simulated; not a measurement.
{"formula": "Al4C2SeS", "space_group": "I-4", "property": "surface energy and band edges", "of": {"face": "(1 0 1)", "terminations": ["half a plane of Se, with Al at 0.58 Å beneath it as cut", "half a plane of Se, with Al at 0.92 Å beneath it as cut"]}, "method": {"name": "r²SCAN on a slab, with HSE06 for the band edges that are marked so", "program": "dft", "known_error": "In our tests on ten faces, ionisation energies were on average 0.4 eV off in HSE06 and 0.8 in r²SCAN, and up to 1.1 and 1.7 too low (MgO), and seven faces' affinities 0.3 and 0.4 eV off on average, and up to 0.9 and 1.2; the surface energy is untested."}, "notes": ["The band edges given are the crystal's own.", "The surface stress is rough: in our test on one face of a metal, it went from 0.8 to 1.9 N/m with the mesh and the thickness.", "The cut leaves half of one plane on each side, and a face that ends in a whole plane can have very different values.", "The cut breaks 7.1 Al–Se (2.47 Å), 3.6 Al–C (1.96 Å) and 3.6 Al–S (2.42 Å) bonds per nm², for the two new faces together.", "The slab's two sides differ, so its energy and stress are their means, and any pair of numbers is in the order of the terminations.", "The slab is bare and stoichiometric. A learned potential (PET-OMat) chose its cut and starting positions, from which r²SCAN relaxed it, with its middle held. A reconstruction may have been missed.", "The remaining notes are on the crystal's structure and ground state.", "The gap in r²SCAN is typically 20 to 30% too narrow, by our tests."], "caution": "Some of these results are doubtful; see the notes after them.", "values": {"mean_surface_energy_J_per_m2": 1.63, "ionisation_energy_eV": [6.13, 6.38], "electron_affinity_eV": [4.26, 4.51], "ionisation_energy_hse06_eV": [6.44, 6.75], "electron_affinity_hse06_eV": [4.16, 4.46], "work_function_eV": [5.12, 5.37], "mean_tensile_surface_stress_averaged_over_directions_N_per_m": 0.4, "outer_atoms_move_out_from_slab_middle_A": [{"Se": 0.21}, {"Se": 0.33}]}, "structure": {"cell": {"a": 5.099, "c": 9.741}, "sites": [["Al", "8g", 0.1685, 0.2448, 0.1273], ["C", "2a", 0, 0, 0], ["C", "2c", 0, 0.5, 0.25], ["Se", "2b", 0, 0, 0.5], ["S", "2d", 0, 0.5, 0.75]], "relaxed_in": "r²SCAN", "starting_structure": "a calculated one from the Open Quantum Materials Database", "slab": {"atoms": 80, "thickness_A": 22.6, "surface_cell": {"a": 6.06, "b": 9.42, "gamma": 100.8}}}, "ground_state": {"method": "r²SCAN", "program": "dft", "energy_above_hull_meV_per_atom": 8, "magnetic_order": "none"}, "notes_on_the_results": {"notes": ["The slab has no gap, because its faces have states of their own or charge passes between them. Moments or a larger reconstruction could open a gap and lower the energy.", "HSE06 was run on a mesh that is coarse for a slab with no gap, so its band edges are less sure.", "Another cut of this face, which the learned potential puts about as low or lower, wasn't calculated to the end or failed a check."]}, "run_times": {"this_property": ["The learned potential PET-OMat, first guess at the structure, which DFT may not use (8 atoms): 12 s on 4 vCPUs (AMD EPYC).", "The learned potential PET-OMat, screening and relaxations of candidate slabs, 4 runs (at most 128 atoms): from 62 s (1 face) to 4.6 min (14 faces) on 16 vCPUs, summing to 7.9 min.", "r²SCAN single point, 19 runs: from 16 s (40 atoms, 16 k-points, cell with vacuum) to 4.2 min (96 atoms, 40 k-points, cell with vacuum) on 16 vCPUs (AMD EPYC), summing to 25 min.", "r²SCAN single point, 9 runs: from 8 s (8 atoms, 112 k-points) to 80 s (8 atoms, 1,485 k-points) on 4 vCPUs, summing to 3.5 min.", "r²SCAN relaxation in a fixed cell, 2 runs (cell with vacuum): 37 s (24 atoms, 9 k-points, 5 steps) and 2.6 min (48 atoms, 8 k-points, 6 steps) on 4 vCPUs (Intel Xeon).", "r²SCAN relaxation in a fixed cell, 5 runs (cell with vacuum): from 23 s (40 atoms, 9 k-points, 6 steps) to 2.1 min (80 atoms, 24 k-points, 6 steps) on 16 vCPUs (AMD EPYC), summing to 5.2 min.", "r²SCAN single point with band energies, 2 runs (cell with vacuum): 39 s (40 atoms, 16 k-points, bands at 20 k-points) and 79 s (72 atoms, 12 k-points, bands at 22 k-points) on 16 vCPUs (AMD EPYC).", "r²SCAN single point with band energies, 2 runs (8 atoms, bands at 1 k-point): 6 s (75 k-points) and 7 s (4×4×4 k-mesh) on 4 vCPUs (AMD EPYC).", "HSE06 single point with band energies (8 atoms, 75 k-points, bands at 2 k-points): 19 s on 16 vCPUs (AMD EPYC).", "HSE06 single point, 3 runs (cell with vacuum): from 72 s (24 atoms, 4 k-points) to 33 min (48 atoms, 12 k-points) on 16 vCPUs (AMD EPYC), summing to 62 min.", "Together these used 28 vCPU-hours.", "These runs were for 5 cuts of its faces together."]}}